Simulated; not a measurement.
{"formula": "NaAmIrH6", "space_group": "F-43m", "property": "effective masses", "method": {"name": "r²SCAN without spin–orbit coupling or phonons, as the bare bands' conductivity masses, averaged over each edge's carriers at 300 K", "program": "The DFT code and BoltzTraP2 26.3.1"}, "notes": ["The distance to the next band is the least at one k-point, among the states within 0.1 eV of the edge.", "A density-of-states mass is that of one band with both spins which would hold as many carriers.", "Spin–orbit coupling splits a degenerate valence top, and in our tests on nine cubic crystals made the holes' density-of-states mass 1.8 times lighter.", "The moments are held in their order, which a real crystal may have lost at 300 K. Another order, even of nearly the same energy, can halve or double a heavy mass.", "In reality an actinide's 5f bands are much changed by spin–orbit coupling and by correlation, which are left out, so the figures for any edge that is made of them are only a rough guide.", "The remaining notes are on the crystal's structure and ground state.", "Nearly all the compounds of Am from which the hull is built are copies of like elements' compounds, so a missing competing phase is likelier than usual.", "A partly filled 5f shell has several states in r²SCAN, and a calculation can end in one that is up to 0.1 eV per atom above the lowest, with another gap and another ranking of the magnetic orders. In our tests against measurement, r²SCAN bound trivalent americium too weakly, by about 0.8 eV for each Am atom, and tetravalent by 0.4. So it can make americium divalent where it really isn't.", "The ground state's moments on americium are the spins alone, without the orbital moments that spin–orbit coupling brings. In trivalent americium, the usual kind, the orbital moment cancels the spin, so americium may really have no moment.", "r²SCAN puts the filled 5f levels of americium too high and the empty ones too low, so the real gap may be much wider than r²SCAN's.", "With spin–orbit coupling a gap in r²SCAN is usually too narrow, so it needn't be nearer the real one than the gap without.", "r²SCAN can choose the wrong magnetic order, or give one to a crystal that really has none."], "caution": "Some of these results are doubtful; see the notes after them.", "structure": {"cell": {"a": 7.353}, "sites": [["Na", "4a", 0, 0, 0], ["Am", "4b", 0.5, 0.5, 0.5], ["Ir", "4c", 0.25, 0.25, 0.25], ["H", "24g", 0.0219, 0.25, 0.25]], "relaxed_in": "r²SCAN", "starting_structure": "a calculated one, made by putting other elements into a structure from the Materials Project or the Crystallography Open Database, with its cell estimated from like compounds, by learned potentials and a fit to DFT's volumes"}, "values": {"electron_mass_mₑ": 0.54, "electron_density_of_states_mass_mₑ": 0.68, "effective_density_of_conduction_states_at_300_K_per_cm3": 1.4e+19, "conduction_bottom_at": "X", "distance_to_the_next_conduction_band_of_its_spin_eV": 2.19, "distance_to_the_conduction_bottom_of_the_other_spin_eV": 0.2, "hole_mass_mₑ": 32, "hole_density_of_states_mass_mₑ": 28, "effective_density_of_valence_states_at_300_K_per_cm3": 3.8e+21, "valence_top_at": "X", "distance_to_the_next_valence_band_of_its_spin_eV": 0.0, "distance_to_the_valence_top_of_the_other_spin_eV": "over 3"}, "ground_state": {"method": "r²SCAN", "program": "dft", "energy_above_hull_meV_per_atom": 0, "magnetic_order": "ferromagnetic"}, "notes_on_the_results": {"notes": ["Spin–orbit coupling, which is left out, takes much of r²SCAN's gap, so the real masses may be far from these, and even several times lighter.", "Holes, whose edge lies at X: 32.4 mₑ in all directions. Their density-of-states mass, that of one band with both spins which would hold as many carriers as all their valleys do, is 28.3 mₑ. Two bands of one spin meet at the edge, to within 5 meV. The other spin's edge lies about 3.45 eV lower.", "The gap of these bands, 0.21 eV, is well under HSE06's, 1.22, so their edges may be other states than the real ones, or have other shapes."], "on_the_method": {"known_error": "We have no test on magnets or on bands as narrow as its holes', whose masses depend strongly on the functional, and whose real carriers often hop as small polarons."}}, "run_times": {"this_property": ["r²SCAN single point with band energies, 3 runs (9 atoms, 8×8×8 k-mesh, spin-polarised): from 19 s (bands at 29 k-points) to 23 s (bands at 51 k-points) on 4 vCPUs (Intel Xeon), summing to 65 s.", "r²SCAN single point with band energies, 2 runs (9 atoms, 8×8×8 k-mesh, bands at 320 k-points, spin-polarised): 16 to 30 s each on 16 vCPUs (Intel Xeon).", "BoltzTraP2, band interpolation and Boltzmann transport (9 atoms, 9 bands, 117 irreducible k-points): 10 s on 4 vCPUs (Intel Xeon).", "Together these used 17 vCPU-minutes."]}}